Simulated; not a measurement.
{"formula": "Ta4CoGe", "space_group": "P4/mcc", "property": "relaxed structure and formation energy", "method": {"name": "r²SCAN", "program": "our DFT code", "known_error": "On alloys and other crystals with few anions or none in our tests, it missed measured formation enthalpies by 0.05 eV per atom and volumes by 1.5% on average. Its competing phases and elements may have used any of our builds. Put on one zero, their energies agreed within 0.13 meV per atom in nine of ten, but about one magnetic run in fifty ended in another state."}, "notes": ["A learned potential took the relaxation's first steps, and DFT finished it. No distortion of lower symmetry was looked for, except any that an order of spins or orbitals brings, so the crystal may be unstable against one.", "The values with spin–orbit coupling rest on a further run, with no atom moved. All the others leave it out. In our tests on six compounds, our DFT code and VASP differed by 0.01 eV per atom on average in the coupling's effect on the formation energy.", "The hull is built from a list of measured and predicted phases of these elements, in the same method. Most of those were relaxed by a learned potential and then loosely by DFT, which in a few left the potential's cell as it was.", "In our tests the cohesive energies of 22 transition metals missed by 0.4 eV per atom on average, and a compound carries its elements' errors in proportion.", "The states at the Fermi level are averaged over about 0.1 eV.", "The formation energy is relative to bcc Ta, ferromagnetic fcc Co (lower in r²SCAN than its usual form) and diamond Ge.", "r²SCAN puts the magnetic metals Cr, Fe and Co too low in energy beside many of their compounds, so one that has been made can seem unstable, most of all where that element is among its competing phases. In our tests, the formation energies of CoSb, Co₂P, Zr₂Co, HfCo₂, FeGe, FeSi and Cr₃Si lay about 0.1 to 0.2 eV per atom above measured ones, but those of Pt's alloys with Cr or Fe (CrPt₃, FePt, FePt₃ and Fe₃Pt) lay about as far below."], "values": {"formation_energy_eV_per_atom": -0.304, "energy_above_hull_meV_per_atom": 32, "cohesive_energy_eV_per_atom": 7.04, "band_gap_eV": 0.0, "states_at_fermi_level_per_eV_per_atom": 0.59, "unenhanced_sommerfeld_coefficient_mJ_per_K2_per_mol_of_atoms": 1.39, "density_g_per_cm3": 14.66, "volume_Å3_per_atom": 16.15, "magnetic_order": "none", "formation_energy_with_spin_orbit_eV_per_atom": -0.315, "band_gap_with_spin_orbit_eV": 0.0, "states_at_fermi_level_with_spin_orbit_per_eV_per_atom": 0.55, "dimensions_of_bonding": 3, "is_polar": false, "nearest_neighbours_Å": {"Co–Co": 2.51, "Ge–Ge": 2.51, "Ta–Co": 2.56}, "neighbours": {"Ta": "2 Co at 2.56 Å, 2 Ge at 2.74 Å and 11 Ta at 2.80 to 3.45 Å", "Co": "2 Co at 2.51 Å and 8 Ta at 2.56 Å", "Ge": "2 Ge at 2.51 Å and 8 Ta at 2.74 Å"}, "lowest_mixture_of_other_formulas": [{"formula": "Ta6CoGe2", "space_group": "I4/mcm", "share_of_atoms": 0.75, "formation_energy_eV_per_atom": -0.371, "structure_is_from": "our own calculations"}, {"formula": "Ta2Co", "space_group": "I4/mcm", "share_of_atoms": 0.25, "formation_energy_eV_per_atom": -0.18, "structure_is_from": "the Materials Project"}], "energy_above_that_mixture_meV_per_atom": 19}, "structure": {"cell": {"a": 6.211, "c": 5.022}, "sites": [["Ta", "8m", 0.1466, 0.3284, 0], ["Co", "2a", 0, 0, 0.25], ["Ge", "2c", 0.5, 0.5, 0.25]], "relaxed_in": "r²SCAN", "before_relaxation": {"source": "a calculated one, made by putting other elements into a structure from the Materials Project or the Crystallography Open Database and relaxing it with the learned potential PET-OMat", "space_group": "P4/mcc", "cell": {"a": 6.219, "c": 5.09}, "sites": [["Ta", "8m", 0.1477, 0.3297, 0], ["Co", "2a", 0, 0, 0.25], ["Ge", "2c", 0.5, 0.5, 0.25]]}}, "notes_on_the_results": {"notes": ["The crystal lies 32 meV per atom above another structure of this formula, one from our own calculations in space group P4/nbm. That structure has a formation energy of −0.336 eV per atom and 16.1 Å³ per atom, and is listed with 12 atoms in its primitive cell. On its own mesh of k-points, that structure's gap is zero in r²SCAN.", "The relaxed crystal is itself among the listed phases, one from OQMD.", "No lower state came from starting with parallel or opposed spins."]}, "run_times": {"relaxation_and_ground_state": ["Our DFT code, r²SCAN single point, 9 runs (12 atoms): from 9 s (160 k-points, light settings) to 23 s (160 k-points, spin-polarised, light settings) on 4 vCPUs (AMD EPYC), summing to 2.3 min.", "Our DFT code, r²SCAN single point, 4 runs (24 atoms, spin-polarised, light settings): from 8 s (80 k-points) to 19 s (96 k-points) on 16 vCPUs (AMD EPYC), summing to 62 s.", "Our DFT code, r²SCAN relaxation (12 atoms, 180 k-points, 4 steps): 10 s on 16 vCPUs (AMD EPYC).", "Our DFT code, r²SCAN single point with band energies (12 atoms, 250 k-points, bands at 138 k-points): 12 s on 16 vCPUs (AMD EPYC).", "Our DFT code, r²SCAN single point with density of states (12 atoms, 108 k-points, 864-point k-mesh for the density of states): 24 s on 4 vCPUs (AMD EPYC).", "Our DFT code, r²SCAN+SOC single point with density of states (12 atoms, 108 k-points, 864-point k-mesh for the density of states): 20 s on 16 vCPUs (AMD EPYC).", "Together these used 39 vCPU-minutes."]}}